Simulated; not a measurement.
{"formula": "C6H14ClNO6", "space_group": "P2_1", "property": "refractive index and optical absorption", "method": {"name": "r²SCAN+rVV10 by independent particles, moved to HSE06's gap, without excitons, local fields, phonons or spin–orbit coupling", "program": "dft", "known_error": "In our tests on three crystals of molecules or rare-gas atoms the refractive index was 6 to 9% too high, partly because their relaxed cells are denser than the measured ones."}, "notes": ["The onsets rest on HSE06's gap, which is too narrow in such crystals, and leave out excitons, which lower a real edge and so take back much of that error, or reverse it. In our two tests, that gap lay 0.3 and 0.4 eV above the measured edge of absorption.", "The remaining notes are on the crystal's structure and ground state.", "In a crystal of molecules, the gap in r²SCAN+rVV10 was typically 35 to 45% narrower than by G₀W₀ in our tests."], "caution": "The crystal's structure or ground state is in some doubt; see the notes after the results.", "values": {"refractive_index_at_long_wavelengths": 1.56, "electronic_permittivity": 2.44, "refractive_index_at_589_nm": 1.57, "refractive_index_at_589_nm_by_polarisation": {"at 35° from c": 1.54, "along b": 1.58, "at 36° from a": 1.6}, "birefringence_at_long_wavelengths": 0.052, "birefringence_at_589_nm": 0.054, "abbe_number": 74, "onset_of_direct_absorption_at_1_per_μm_eV": 7.3, "onset_above_band_gap_eV": 0.08, "onset_of_direct_absorption_at_10_per_μm_eV": 8.21, "direct_absorption_at_589_nm_per_μm": 0, "efficiency_of_an_ideal_solar_cell_0.5_μm_thick_by_direct_absorption_percent": 0.0}, "structure": {"cell": {"a": 5.304, "b": 8.784, "c": 10.415, "beta": 90.73}, "sites": [["C", "2a", -0.0274, 0.0334, 0.0555], ["C", "2a", -0.0006, 0.998, 0.819], ["C", "2a", 0.1528, 0.9651, 0.6986], ["C", "2a", 0.1509, 1, 0.9452], ["C", "2a", 0.211, 0.7975, 0.6841], ["C", "2a", 0.358, 0.1201, 0.9423], ["H", "2a", 0.0846, 0.611, 0.194], ["H", "2a", 0.0996, 0.6497, 0.9533], ["H", "2a", 0.0315, 0.6269, 0.4147], ["H", "2a", 0.1094, -0.0065, 0.5013], ["H", "2a", 0.0694, 1.0227, 0.148], ["H", "2a", 0.1561, 0.4161, 0.1758], ["H", "2a", 0.1611, 0.4558, 0.4282], ["H", "2a", 0.1897, 0.4572, 0.9448], ["H", "2a", 0.2375, 0.8881, 0.9612], ["H", "2a", 0.3268, 0.0307, 0.6987], ["H", "2a", 0.2789, 0.2301, 0.9136], ["H", "2a", 0.4439, 0.1333, 0.0372], ["H", "2a", 0.445, 0.6468, 0.7396], ["H", "2a", 0.5081, 0.0925, 0.8758], ["O", "2a", 0.0756, 0.711, 0.624], ["O", "2a", 0.188, 0.3207, 0.6477], ["O", "2a", 0.3959, 0.7222, 0.3526], ["O", "2a", 0.4191, 0.7583, 0.7468], ["O", "2a", 0.4992, 0.9391, 0.4778], ["O", "2a", 0.5215, 0.4566, 0.7491], ["N", "2a", 0.007, 0.0127, 0.5824], ["Cl", "2a", 0.4528, 0.3584, 0.642]], "relaxed_in": "r²SCAN+rVV10", "starting_structure": "a measured one from the Crystallography Open Database"}, "ground_state": {"method": "r²SCAN+rVV10", "program": "dft", "energy_above_hull_meV_per_atom": 428, "magnetic_order": "none"}, "notes_on_the_results": {"notes": ["Every transition is moved up by 1.39 eV, which makes the least direct gap 7.29 eV, as in HSE06. The band gap in HSE06 is 7.21 eV, and without phonons nothing is absorbed between the two.", "The transition across r²SCAN+rVV10's least direct gap, at Γ, is forbidden or nearly so: its Kane energy 2|p|²/m is under 0.01 eV. The first transition at that point whose mean Kane energy is 1 eV or more lies 1.54 eV higher.", "Some polarisation reaches 1 per μm at 7.29 eV, and at 7.38 eV all of them do, a spread of 0.08 eV. The first polarisation lies at 14° from c and the last along b, 90° apart.", "Up to 14 eV, the mean ε₂, smoothed by 0.1 eV, has peaks of 1.3 at 8.7 eV, 2.6 at 10.0 eV and 3.0 at 12.5 eV.", "The remaining notes are on the crystal's structure and ground state.", "The crystal's relaxation moved far from the starting structure.", "Its volume ends 8% smaller than in the measured structure from which it began. The calculation leaves out thermal and zero-point expansion."]}, "run_times": {"this_property": ["HSE06 single point with band energies (56 atoms, 18 k-points, bands at 7 k-points): 52 s on 16 vCPUs (Intel Xeon).", "r²SCAN+rVV10 single point with independent-particle optics (56 atoms, 32 k-points, 218 bands, k·p interpolation between the k-points): 73 s on 16 vCPUs (Intel Xeon).", "r²SCAN+rVV10 single point with independent-particle optics (56 atoms, 32 k-points, 1 k-point for the optics, 93 empty bands): 51 s on 16 vCPUs (Intel Xeon).", "Together these used 47 vCPU-minutes."]}}